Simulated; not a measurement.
{"formula": "FrNiCl3", "space_group": "P6_3/mmc", "property": "orbital make-up of the electronic states", "method": {"name": "r²SCAN+U+rVV10 (U = 2.4 eV on Ni), with Löwdin's projections of the states", "program": "our DFT code", "known_error": "In our tests on eleven compounds of Cr to Ni, VASP's U, which acts on other orbitals than our DFT code's, gave the d states 1 to 9 points more of the valence edge, in one made the lowest empty state another band's, and moved the d states' centre up by up to 0.4 eV and the anion's p down by up to 0.6 in the five where those were compared, while another choice of orbitals often changes a share by 10 to 60% of itself."}, "notes": ["Our DFT code projects the states on free atoms' orbitals, made orthogonal by Löwdin's method, and our own script averages over energy, so counts and shares are approximate.", "A shell's centre is the mean energy of the middle 80% of its filled states, over all its element's atoms, and its marks are the means around their 10% and 90% points. Its count includes its share of the bonds, so a formally empty shell has one too.", "Energies are from the valence-band top, and states are counted down to −12 eV, or −17 for Cl 3p. A shell may have gaps between its marks, so its centre is a mean and needn't be a level. Weight in a distant band can pull a mark far out, and the centre too.", "The U lowers the filled states of the shell that it acts on and raises the empty ones, so these figures depend on its size.", "The shares of the highest filled and the lowest empty state are means over any states that are degenerate with them. Those within 0.3 eV can differ, since a flatter band nearby can outweigh that state.", "The rest of the states lies in shells that aren't named, such as most elements' outer s, or in no orbital, as between the atoms. Most metals' empty p shells aren't projected on, so their neighbours' counts and shares take in part of that weight.", "The values leave out spin–orbit coupling.", "The remaining notes are on the crystal's structure and ground state.", "Nearly all the compounds of Fr from which the hull is built are copies of like elements' compounds, so a missing competing phase is likelier than usual.", "In our tests on five chlorides and bromides, the gap in r²SCAN with a U was up to 1.5 eV too narrow.", "r²SCAN+U+rVV10 can choose the wrong magnetic order, or give one to a crystal that really has none."], "structure": {"cell": {"a": 7.231, "c": 5.932}, "sites": [["Fr", "2c", "1/3", "2/3", 0.25], ["Ni", "2a", 0, 0, 0], ["Cl", "6h", 0.8476, 0.6952, 0.25]], "relaxed_in": "r²SCAN+U+rVV10 (U = 2.4 eV on Ni)", "starting_structure": "a guess, made by putting other elements into another crystal's structure, with its cell estimated from like compounds, by learned potentials and a fit to DFT's volumes"}, "values": {"filled_shells": {"Ni 3d": {"electrons_per_atom": 8.3, "centre_eV": -2.88, "lower_mark_eV": -4.7, "upper_mark_eV": -1.0}, "Cl 3p": {"electrons_per_atom": 5.6, "centre_eV": -1.58, "lower_mark_eV": -3.9, "upper_mark_eV": -0.4}}, "shares_within_0.3_eV_of_the_valence_band_top_percent": {"Cl 3p": 84, "Ni 3d": 15, "the rest": 2}, "shares_within_0.3_eV_of_the_conduction_band_bottom_percent": {"Ni 3d": 81, "Cl 3p": 16, "the rest": 3}, "shares_of_the_highest_filled_state_percent": {"Cl 3p": 83, "Ni 3d": 15, "the rest": 2}, "shares_of_the_lowest_empty_state_percent": {"Ni 3d": 81, "Cl 3p": 14, "the rest": 5}}, "ground_state": {"method": "r²SCAN+U+rVV10", "program": "our DFT code", "energy_above_hull_meV_per_atom": 0, "magnetic_order": "antiferromagnetic"}, "run_times": {"this_property": ["Our DFT code, r²SCAN+U+rVV10 single point with density of states (20 atoms, 60 k-points, 400-point k-mesh for the density of states, spin-polarised): 94 s on 16 vCPUs (Intel Xeon)."]}}